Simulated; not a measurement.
{"formula": "VCoGa", "space_group": "P-62m", "property": "relaxed structure and formation energy", "method": {"name": "r²SCAN", "program": "dft", "known_error": "On magnetic metals in our tests, it missed measured formation enthalpies by 0.08 eV per atom and volumes by 2% on average. Its competing phases and elements may have used any of our builds. Put on one zero, their energies agreed within 0.13 meV per atom in nine of ten, but about one magnetic run in fifty ended in another state."}, "notes": ["A learned potential took the relaxation's first steps, and DFT finished it. No distortion of lower symmetry was looked for, except any that an order of spins or orbitals brings, so the crystal may be unstable against one.", "The hull is built from a list of measured and predicted phases of these elements, in the same method. Most of those were relaxed by a learned potential and then loosely by DFT, which in a few left the potential's cell as it was.", "In our tests the cohesive energies of 22 transition metals missed by 0.4 eV per atom on average, and a compound carries its elements' errors in proportion.", "The states at the Fermi level are averaged over about 0.1 eV.", "A label such as Co1 counts that element's sites, in the structure's order.", "The formation energy is relative to bcc V, ferromagnetic fcc Co (lower in r²SCAN than its usual form) and α-Ga.", "r²SCAN puts the magnetic metals Cr, Fe and Co too low in energy beside many of their compounds, so one that has been made can seem unstable, most of all where that element is among its competing phases. In our tests, the formation energies of CoSb, Co₂P, Zr₂Co, HfCo₂, FeGe, FeSi and Cr₃Si lay about 0.1 to 0.2 eV per atom above measured ones, but those of Pt's alloys with Cr or Fe (CrPt₃, FePt, FePt₃ and Fe₃Pt) lay about as far below."], "caution": "Some of these results are doubtful; see the notes after them.", "structure": {"cell": {"a": 6.927, "c": 2.665}, "sites": [["V", "3f", 0.3654, 0, 0], ["Co", "1a", 0, 0, 0], ["Co", "2d", "1/3", "2/3", 0.5], ["Ga", "3g", 0.7013, 0, 0.5]], "relaxed_in": "r²SCAN", "before_relaxation": {"source": "a calculated one from the Alexandria database", "space_group": "P-62m", "cell": {"a": 6.963, "c": 2.69}, "sites": [["V", "3f", 0.367, 0, 0], ["Co", "1a", 0, 0, 0], ["Co", "2d", "1/3", "2/3", 0.5], ["Ga", "3g", 0.7032, 0, 0.5]]}}, "values": {"formation_energy_eV_per_atom": -0.218, "energy_above_hull_meV_per_atom": 94, "cohesive_energy_eV_per_atom": 4.3, "band_gap_eV": 0.0, "states_at_fermi_level_per_eV_per_atom": 0.4, "unenhanced_sommerfeld_coefficient_mJ_per_K2_per_mol_of_atoms": 0.94, "density_g_per_cm3": 8.08, "volume_Å3_per_atom": 12.3, "magnetic_order": "antiferromagnetic", "kind_of_order_is_decided_in_this_method": true, "net_moment_μB_per_formula_unit": 0.0, "dimensions_of_bonding": 3, "is_polar": false, "nearest_neighbours_Å": {"Co–Ga": 2.44, "V–Co": 2.53}, "neighbours": {"V": "5 Co (1 at 2.53 and 4 at 2.58 Å), 2 V at 2.67 Å and 6 Ga (2 at 2.68 and 4 at 2.69 Å)", "Co1": "6 Ga at 2.46 Å, 3 V at 2.53 Å and 2 Co at 2.67 Å", "Co2": "3 Ga at 2.44 Å, 6 V at 2.58 Å and 2 Co at 2.67 Å", "Ga": "4 Co (2 at 2.44 and 2 at 2.46 Å), 2 Ga at 2.67 Å and 6 V (2 at 2.68 and 4 at 2.69 Å) [anticuboctahedron]"}, "lowest_mixture_of_other_formulas": [{"formula": "Co2VGa", "space_group": "Fm-3m", "share_of_atoms": 0.667, "formation_energy_eV_per_atom": -0.318, "structure_is_from": "the Materials Project"}, {"formula": "VGa", "space_group": "P4/mmm", "share_of_atoms": 0.333, "formation_energy_eV_per_atom": -0.301, "structure_is_by_analogy": true}], "energy_above_that_mixture_meV_per_atom": 94}, "notes_on_the_results": {"notes": ["Another structure of this formula, one from Alexandria in space group P6_3/mmc, lies 19 meV per atom above the crystal.", "DFT often gives a metal weak moments that the real one lacks, so this one's may not be real."]}, "run_times": {"relaxation_and_ground_state": ["The learned potential PET-OMat, first guess at the structure, which DFT may not use (9 atoms): 6 s on 4 vCPUs (AMD EPYC).", "r²SCAN single point, 8 runs (9 atoms): from 11 s (540 k-points, light settings) to 70 s (882 k-points, spin-polarised) on 4 vCPUs (AMD EPYC), summing to 4.5 min.", "r²SCAN single point, 5 runs (spin-polarised): from 19 s (18 atoms, 288 k-points, light settings) to 85 s (36 atoms, 144 k-points, light settings) on 16 vCPUs (AMD EPYC), summing to 3.4 min.", "r²SCAN relaxation, 3 runs (spin-polarised): from 17 s (9 atoms, 378 k-points, 6 steps) to 38 s (18 atoms, 252 k-points, 6 steps) on 16 vCPUs (AMD EPYC), summing to 76 s.", "r²SCAN single point with band energies (18 atoms, 490 k-points, bands at 116 k-points, spin-polarised): 69 s on 16 vCPUs (AMD EPYC).", "Together these used 1.9 vCPU-hours."]}}